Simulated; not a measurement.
{"formula": "Rb4TlLa3O8", "space_group": "R-3m", "property": "orbital make-up of the electronic states", "method": {"name": "r²SCAN, with Löwdin's projections of the states", "program": "our DFT code", "known_error": "In our tests on 61 crystals, our DFT code and VASP agreed within 0.05 eV on a centre and 1 point on a share nine times in ten, but another choice of orbitals often changes a share by 10 to 60% of itself, and typically moves a centre by 0.1 eV, or by 0.3 for an early metal's d and 0.7 for a metal's p."}, "notes": ["Our DFT code projects the states on free atoms' orbitals, made orthogonal by Löwdin's method, and our own script averages over energy, so counts and shares are approximate.", "A shell's centre is the mean energy of the middle 80% of its filled states, over all its element's atoms, and its marks are the means around their 10% and 90% points. Its count includes its share of the bonds, so a formally empty shell has one too.", "What a shell has below the lowest energy that is counted, as in the 2s bands of N, O and F, is left out, so its count can be short.", "Energies are from the valence-band top, and states are counted down to −12 eV, or −17 for Rb 4p and Tl 6s. A shell may have gaps between its marks, so its centre is a mean and needn't be a level. Weight in a distant band can pull a mark far out, and the centre too.", "The shares of the highest filled and the lowest empty state are means over any states that are degenerate with them. Those within 0.3 eV can differ, since a flatter band nearby can outweigh that state.", "The rest of the states lies in shells that aren't named, such as most elements' outer s, or in no orbital, as between the atoms. Most metals' empty p shells aren't projected on, so their neighbours' counts and shares take in part of that weight.", "The d shell of La is wide enough to take in part of the neighbours' states, so its weight in the filled states can be too high.", "The f shell of La is empty in the free atom, so its count is mixed in from other states, and its weight in the filled states depends much on the projection.", "These states are calculated without spin–orbit coupling, which would split Rb 4p and Tl 6p.", "The remaining notes are on the crystal's structure and ground state.", "The gap in r²SCAN is typically 20 to 30% too narrow, by our tests."], "values": {"filled_shells": {"Rb 4p": {"electrons_per_atom": 5.9, "centre_eV": -9.98, "lower_mark_eV": -10.6, "upper_mark_eV": -9.6}, "Tl 6s": {"electrons_per_atom": 0.9, "centre_eV": -4.65, "lower_mark_eV": -5.3, "upper_mark_eV": -4.6}, "Tl 6p": {"electrons_per_atom": 0.8, "centre_eV": -1.91, "lower_mark_eV": -2.5, "upper_mark_eV": -1.1}, "La 5d": {"electrons_per_atom": 1.2, "centre_eV": -1.51, "lower_mark_eV": -3.3, "upper_mark_eV": -0.5}, "La 4f": {"electrons_per_atom": 0.2, "centre_eV": -0.61, "lower_mark_eV": -1.8, "upper_mark_eV": -0.2}, "O 2p": {"electrons_per_atom": 4.9, "centre_eV": -0.94, "lower_mark_eV": -2.1, "upper_mark_eV": -0.2}}, "shares_within_0.3_eV_of_the_valence_band_top_percent": {"O 2p": 90, "La 4f": 2, "La 5d": 2, "the rest": 7}, "shares_within_0.3_eV_of_the_conduction_band_bottom_percent": {"Tl 6s": 34, "O 2p": 24, "La 5d": 15, "the rest": 28}, "shares_of_the_highest_filled_state_percent": {"O 2p": 90, "La 4f": 2, "the rest": 8}, "shares_of_the_lowest_empty_state_percent": {"Tl 6s": 33, "O 2p": 19, "La 5d": 16, "the rest": 32}}, "structure": {"cell": {"a": 7.343, "c": 19.624}, "sites": [["Rb", "3a", 0, 0, 0], ["Rb", "9e", 0.5, 0, 0], ["Tl", "3b", 0, 0, 0.5], ["La", "9d", 0.5, 0, 0.5], ["O", "6c", 0, 0, 0.2268], ["O", "18h", 0.164, 0.836, 0.5626]], "relaxed_in": "r²SCAN", "starting_structure": "a calculated one from the Alexandria database"}, "ground_state": {"method": "r²SCAN", "program": "our DFT code", "energy_above_hull_meV_per_atom": 37, "magnetic_order": "none"}, "notes_on_the_results": {"notes": ["The highest energy at which Rb 4p holds most of the states is −9.45 eV, and the next band begins 4.55 eV above that."]}, "run_times": {"this_property": ["Our DFT code, r²SCAN single point with density of states (16 atoms, 4×4×4 k-mesh, 9×9×9 k-mesh for the density of states): 23 s on 16 vCPUs (Intel Xeon)."]}}